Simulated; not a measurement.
{"guest": "Ga", "face": "Ni(100)", "about": "Ga in place of Ni, from the face inwards. That bears on whether it gathers at the face of a growing film of Ni, or is buried in it.", "method": "Plane-wave PAW DFT in VASP 6.6.1, with its usual datasets at 450 eV. rev-vdW-DF2 made the structures, from the proposals of the learned potential PET-MAD. RPBE, BEEF-vdW and r²SCAN+rVV10 are single points on those, with all lengths scaled to each one's own lattice. The face is an ideal one, in a small cell with no other defect, and energies are electronic unless they say otherwise. The slab is Ni63, 10.4 Å thick with its lowest 18 atoms held, in a cell of 0.55 nm² by 24 Å. Its k-mesh is 3×3 for structures and 5×5 for energies, which are extrapolated from a Gaussian smearing of 0.2 eV, and have a dipole correction. The slab is a ferromagnet in every run, and rev-vdW-DF2's nonlocal term has its form for spin. Against rev-vdW-DF2's, lengths are +1.8% in RPBE, +1.2% in BEEF-vdW, -0.6% in r²SCAN+rVV10. The guest is counted from GaH3 less 3/2 H2, in the gas, and the atom that it replaces from ferromagnetic solid Ni.", "search": "One Ni atom was replaced in each of 4 of its planes. At each site, PET-MAD relaxed 32 starts up to 1.5 Å off the site, and DFT the lowest one or two that stayed within 2.4 Å of it and left the other atoms on theirs. Any structure in which whole planes of the film had slid was set aside, even if lower, since these values are for the unfaulted film. The guest may be lower between the atoms, on top of the face, or where a neighbour has filled the site, none of which is sought here, and nor is any barrier.", "known_errors": ["Our check against measurements, mostly quoted ones, had only lone atoms in pure metals, with no halogen and only two on a lattice site. It added the interstitials' zero-point energies. For the deepest H's energy against the enthalpy of solution in the bulk, in 14 cases (H), rev-vdW-DF2 was off by a mean 0.11 eV (24% of their mean size), and by 21% in the changes between them, which met our mark. The first figure is 42% in RPBE, 52% in BEEF-vdW and 23% in r²SCAN+rVV10. For the face's state against the deepest, beside the enthalpy of segregation, in 15 cases (C, S, Si and H), rev-vdW-DF2 was off by a mean 0.29 eV (23% of their mean size), and by 56% in the changes between them, which missed our mark. The first figure is 25% in RPBE, 25% in BEEF-vdW and 30% in r²SCAN+rVV10. Those on a lattice site were off by 0.70 eV (50%) and 0.75 eV (79%), against measurements that we had marked beforehand as weak.", "In random samples, the differences between a case's states and tops moved by a mean 0.01 eV (1% of their mean size) and at most 0.10 eV, in 174 cases, with two more k-points each way in rev-vdW-DF2. Lone atoms' formation energies then moved by a mean 0.01 eV (1% of their mean size) and at most 0.14 eV, in 171 cases. The Bader charges' grid wasn't tested.", "Our DFT code, a second code with its own datasets, differed on the energies between states and tops by a mean 0.02 eV (1% of their mean size) and at most 0.14 eV, in 122 cases, and in r²SCAN+rVV10 by a mean 0.02 eV (1% of their mean size) and at most 0.15 eV, in 122 cases. It didn't repeat the formation energies.", "On lattice sites, a larger slab moved those differences in rev-vdW-DF2 by a mean 0.11 eV (13% of their mean size) and at most 0.53 eV, in 18 cases, and the formation energies by a mean 0.09 eV (5% of their mean size) and at most 0.59 eV, in 20 cases.", "Between the atoms, a larger slab moved those differences in rev-vdW-DF2 by a mean 0.08 eV (4% of their mean size) and at most 0.37 eV, in 9 cases, and the formation energies by a mean 0.05 eV (4% of their mean size) and at most 0.20 eV, in 9 cases.", "With three times the starts, on the same potential, 1 of 119 states and 1 of 15 tops were new or over 0.05 eV lower."], "sites": [{"site_under_the_outermost_atoms_Å": 0.0, "the_guest_lies": "in the site", "formation_energy_eV": {"rev-vdW-DF2": -3.11, "RPBE": -2.61, "BEEF-vdW": -2.85, "r²SCAN+rVV10": -3.17, "range": "0.56 eV, 19% of their mean size", "signs": "agree"}, "energy_over_that_at_5.2_Å_eV": {"rev-vdW-DF2": -0.58, "RPBE": -0.51, "BEEF-vdW": -0.51, "r²SCAN+rVV10": -0.63, "range": "0.12 eV, 22% of their mean size", "signs": "agree"}, "in_rev-vdW-DF2": {"move_off_the_site_Å": 0.2, "height_over_the_clean_face's_outermost_atoms_Å": 0.2, "nearest_neighbours_Å": {"Ni": [2.48, 2.48, 2.48, 2.48, 2.58, 2.58, 2.58, 2.58]}, "bader_charge_e": 0.3, "largest_move_of_a_film_atom_Å": 0.01, "change_of_the_cell's_moment_μB": -1.9, "it_and_its_neighbours_Å": "Ga 0.00 0.00 0.20; Ni 0.00 -2.47 0.01; Ni 0.00 2.47 0.01; Ni -2.47 0.00 0.01; Ni 2.47 0.00 0.01; Ni 1.23 1.23 -1.69; Ni 1.23 -1.23 -1.69; Ni -1.23 -1.23 -1.69; Ni -1.23 1.23 -1.69"}}, {"site_under_the_outermost_atoms_Å": 1.7, "the_guest_lies": "in the site", "formation_energy_eV": {"rev-vdW-DF2": -2.46, "RPBE": -2.03, "BEEF-vdW": -2.29, "r²SCAN+rVV10": -2.44, "range": "0.43 eV, 19% of their mean size", "signs": "agree"}, "energy_over_that_at_5.2_Å_eV": {"rev-vdW-DF2": 0.07, "RPBE": 0.07, "BEEF-vdW": 0.06, "r²SCAN+rVV10": 0.11, "range": "0.05 eV, of values near zero", "signs": "agree"}, "in_rev-vdW-DF2": {"move_off_the_site_Å": 0.01, "height_over_the_clean_face's_outermost_atoms_Å": -1.68, "nearest_neighbours_Å": {"Ni": [2.47, 2.47, 2.47, 2.47, 2.48, 2.48, 2.48, 2.48, 2.5, 2.5, 2.5, 2.5]}, "bader_charge_e": 0.46, "largest_move_of_a_film_atom_Å": 0.05, "change_of_the_cell's_moment_μB": -2.4, "it_and_its_neighbours_Å": "Ga 0.00 0.00 -1.68; Ni 1.24 1.24 0.05; Ni -1.25 -1.25 0.05; Ni 1.24 -1.25 0.05; Ni -1.25 1.24 0.05; Ni 0.00 2.48 -1.67; Ni 2.48 0.00 -1.67; Ni 0.00 -2.48 -1.67; Ni -2.48 0.00 -1.67; Ni 1.24 1.24 -3.46; Ni 1.24 -1.25 -3.46; Ni -1.25 1.24 -3.46; Ni -1.25 -1.25 -3.46"}}, {"site_under_the_outermost_atoms_Å": 3.4, "the_guest_lies": "in the site", "formation_energy_eV": {"rev-vdW-DF2": -2.5, "RPBE": -2.08, "BEEF-vdW": -2.32, "r²SCAN+rVV10": -2.5, "range": "0.42 eV, 18% of their mean size", "signs": "agree"}, "energy_over_that_at_5.2_Å_eV": {"rev-vdW-DF2": 0.03, "RPBE": 0.03, "BEEF-vdW": 0.03, "r²SCAN+rVV10": 0.04, "range": "0.01 eV, of values near zero", "signs": "too near zero to tell"}, "in_rev-vdW-DF2": {"move_off_the_site_Å": 0.02, "height_over_the_clean_face's_outermost_atoms_Å": -3.43, "nearest_neighbours_Å": {"Ni": [2.48, 2.48, 2.48, 2.48, 2.5, 2.5, 2.5, 2.5, 2.51, 2.51, 2.51, 2.51]}, "bader_charge_e": 0.42, "largest_move_of_a_film_atom_Å": 0.05, "change_of_the_cell's_moment_μB": -2.2, "it_and_its_neighbours_Å": "Ga 0.00 0.00 -3.43; Ni 0.00 -2.48 -3.42; Ni 2.48 0.00 -3.42; Ni 0.00 2.48 -3.42; Ni -2.48 0.00 -3.42; Ni 1.24 -1.24 -5.20; Ni -1.24 -1.24 -5.20; Ni -1.24 1.24 -5.20; Ni 1.24 1.24 -5.20; Ni -1.24 -1.24 -1.64; Ni 1.24 -1.24 -1.64; Ni -1.24 1.24 -1.64; Ni 1.24 1.24 -1.64"}}, {"site_under_the_outermost_atoms_Å": 5.2, "the_guest_lies": "in the site", "formation_energy_eV": {"rev-vdW-DF2": -2.53, "RPBE": -2.1, "BEEF-vdW": -2.35, "r²SCAN+rVV10": -2.54, "range": "0.44 eV, 18% of their mean size", "signs": "agree"}, "in_rev-vdW-DF2": {"move_off_the_site_Å": 0.02, "height_over_the_clean_face's_outermost_atoms_Å": -5.17, "nearest_neighbours_Å": {"Ni": [2.48, 2.48, 2.48, 2.48, 2.5, 2.5, 2.5, 2.5, 2.5, 2.5, 2.5, 2.5]}, "bader_charge_e": 0.42, "largest_move_of_a_film_atom_Å": 0.05, "change_of_the_cell's_moment_μB": -2.2, "it_and_its_neighbours_Å": "Ga 0.00 0.00 -5.17; Ni -2.48 0.00 -5.18; Ni 0.00 2.48 -5.18; Ni 0.00 -2.48 -5.18; Ni 2.48 0.00 -5.18; Ni -1.25 1.25 -3.40; Ni -1.24 -1.25 -3.40; Ni 1.25 1.24 -3.40; Ni 1.25 -1.25 -3.40; Ni -1.24 1.24 -6.95; Ni 1.24 -1.24 -6.95; Ni 1.24 1.24 -6.95; Ni -1.24 -1.24 -6.95"}}], "run_times": ["rev-vdW-DF2 single points on a crystal at several volumes in VASP (1 atoms): 356 s on 16 vCPUs (AMD EPYC).", "RPBE single points on a crystal at several volumes in VASP (1 atoms): 41 s on 16 vCPUs (AMD EPYC).", "BEEF-vdW single points on a crystal at several volumes in VASP (1 atoms): 380 s on 16 vCPUs (AMD EPYC).", "r²SCAN+rVV10 single points on a crystal at several volumes in VASP (1 atoms): 106 s on 16 vCPUs (AMD EPYC).", "a search with the learned potential PET-MAD, 5 runs (63 atoms): 44 to 81 s each on 16 vCPUs (AMD EPYC, Intel Xeon).", "rev-vdW-DF2 relaxation of a slab in VASP, with the learned potential PET-MAD choosing the steps, 7 runs (63 atoms): 2,033 to 3,706 s each on 16 vCPUs (AMD EPYC, Intel Xeon).", "rev-vdW-DF2 single point on a slab in VASP, with Bader's charges by critic2, 5 runs (63 atoms): 3,148 to 4,288 s each on 16 vCPUs (AMD EPYC, Intel Xeon).", "RPBE, BEEF-vdW and r²SCAN+rVV10 single points on a slab in VASP, 5 runs (63 atoms): 14,831 to 24,162 s each on 16 vCPUs (AMD EPYC).", "rev-vdW-DF2 relaxation of a molecule, and its single points in four functionals, in VASP, 2 runs (2 to 4 atoms): 132 to 321 s each on 16 vCPUs (AMD EPYC)."]}